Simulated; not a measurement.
{"compound": "Yb(C5H5)3", "formula": "C15H15Yb", "g_per_mol": 368.3, "ligands_with_charges_guessed_from_their_bond_lengths": {"C5H5": "c1cc[cH-]c1, bound by 5 C"}, "crystal": "The start is a measured structure (at 105 K, Robert G. Denning et al., 2011, doi:10.1021/ja209311g; COD 4107225). As it's used here, it's in P2_12_12_1 and is made of molecules, with 4 C15H15Yb in a primitive cell.", "method": "Plane-wave PAW DFT in VASP 6.6.1, at 520 eV, without spin–orbit coupling. rev-vdW-DF2 relaxed the crystal, with its cell and in its starting symmetry unless a mode at Γ proved clearly unstable, and the free molecule. r²SCAN-D4, r²SCAN+rVV10 and, in all but the dearest crystals, PBE0-D4 are single points on those structures. The compound is taken to stay this crystal and to evaporate whole: melting, other crystal forms, the loss of a ligand and decomposition weren't calculated, so a value doesn't show that it can be sublimed. Each molecule is in a cube that keeps it over 9 Å from its images, with a dipole correction. The crystal's k-mesh is 2×2×1 for its energies, in a primitive cell of 7.9×8.2×17.8 Å, and repeats over at least 10.5 Å for its relaxation. PBE0's exact exchange is cut off at 7 Å in both phases. No larger or smaller molecule was tried in the vapour. Every method shares rev-vdW-DF2's harmonic vibrations. The crystal has no thermal expansion or disorder, which overstates the entropy of sublimation and the pressure. The gas is ideal, with one conformer and any mirror image. Above its melting point the real pressure is the liquid's, which is lower. The vibrations come from finite differences, of 0.015 Å in the gas and 0.015 Å in the crystal, in a cell of 248 atoms at one k-point, with Phonopy and no dipole–dipole correction. Imaginary modes count as real, and none as under 8 cm⁻¹. By our own approximation, each group that can turn has a weak further spring, so that its entropy tends to a free rotor's and doesn't grow without limit.", "known_errors": ["In a check against measurements, rev-vdW-DF2 met our marks for enthalpies and temperatures, but missed our mark for changes between like compounds. They're mostly halides, carbonyls, cyclopentadienyls and β-diketonates, with no amide or alkoxide. Some vibrations, single points and gases' shapes were redone after its first scores.", "On 69 measured crystals the enthalpy's mean error was 13% in rev-vdW-DF2, 13% in r²SCAN-D4, 19% in r²SCAN+rVV10 and 11% in PBE0-D4, with biases of +8%, +3%, +17% and +3%. Part of that is the measurements', as two of one compound differ by 13% on average, in the 39 that have several. In rev-vdW-DF2 the change between 92 like pairs was off by 14 kJ/mol (81% of its mean size), with the right sign in 40 of the 53 changes of 10 kJ/mol or more.", "On 29, the kelvins at which a measured pressure is reached were off by 8%, 12%, 8% and 12%, in that order of methods, and the pressures by a mean 1.0, 1.6, 1.0 and 1.7 powers of ten. For the 16 metal-organics, hypothetical packings included, log10 of the calculated pressure over the measured one averaged +1.2, +1.9, +0.1 and +2.4, and 9 M(acac)3's entropies of sublimation were 12 to 20% too high, which r²SCAN+rVV10's high enthalpies offset.", "Hypothetical packings were off by 24% in 25 enthalpies and 15% in 6 temperatures, in rev-vdW-DF2. The worst temperature, ZrBr4's, was off by -44%.", "A second DFT program, our DFT code, repeated 44 early crystals' static energies on the same structures. It differed by a mean 1.5% in r²SCAN+rVV10, but was always lower in rev-vdW-DF2: by 4 to 7% for compounds with carbon, and by up to 18% for halides.", "In small crystals, 680 eV (six tested) or finer grids (five) moved the static energies by 0.6% at most. Another 3 Å on the least vacuum and the mesh's least repeat (eleven) moved them by up to 0.3%, or 2% in SbI3. A larger cell for the vibrations moved six crystals' entropies by up to 1.6%, and their lowest optical modes by up to 7%, but in 39 whose first cell had forces of over 0.04 eV/Å it moved the entropy by up to 6%, and in 17 of those a low mode by 10 to 58%. ", "For a random 30 early molecules of over 35 atoms, a longer search of the gas's shapes, from another seed, gained at most 0.6 kJ/mol (0.3% of the static energy). "], "spin": {"net_unpaired_electrons": "0", "about": "No other spin of the crystal's own molecule was calculated. The 4f shell of Yb is held in the core, and isn't counted."}, "sublimation": [{"change": "Yb(C5H5)3, crystal → Yb(C5H5)3, gas", "static_energy_kJ_per_mol": {"rev-vdW-DF2": 121.1, "r²SCAN-D4": 108.1, "r²SCAN+rVV10": 127.1, "PBE0-D4": 104.6, "range": "22.5 kJ/mol, 20% of their mean size"}, "enthalpy_at_298_K_kJ_per_mol": {"rev-vdW-DF2": 115.5, "r²SCAN-D4": 102.4, "r²SCAN+rVV10": 121.4, "PBE0-D4": 98.9, "range": "22.5 kJ/mol, 21% of their mean size"}, "entropy_at_298_K_and_1_bar_J_per_mol_K": 203, "zero_point_change_kJ_per_mol": -3.8}], "vapour_pressure_over_the_crystal": {"°C": [25, 125, 175, 225], "log10_Pa": {"r²SCAN-D4": [-2.3, 3.6, 4.8], "r²SCAN+rVV10": [-5.7, -0.3, 1.4, 2.8], "PBE0-D4": [-1.7, 2.6, 4.0, 5.1]}, "K_at_which_it_is_133_Pa_(1_Torr)": {"rev-vdW-DF2": 449, "r²SCAN-D4": 398, "r²SCAN+rVV10": 473, "PBE0-D4": 384, "range": "89 K, 21% of their mean size"}}, "parts_of_the_first_static_energy_kJ_per_mol": {"parting_the_rigid_molecules_in_rev-vdW-DF2": 124.7, "their_relaxing_in_the_gas_in_rev-vdW-DF2": -3.5, "the_D4_term_of_r²SCAN-D4": 62.6, "the_D4_term_of_PBE0-D4": 105.8}, "in_rev-vdW-DF2": {"mean_bonds_Å": {"measured": {"Yb–C": 2.645}, "relaxed_crystal": {"Yb–C": 2.641}, "gas": {"Yb–C": 2.638}}, "crystal": {"density_g_per_cm3": 2.142, "short_contacts_between_molecules_Å": {"C···H": 2.65, "H···H": 2.2, "C···C": 3.37, "Yb···C": 3.95}, "lowest_optical_modes_at_Γ_cm-1": "24 27 33 33 34 34 46 46 52 56 57 59", "space_group": "P2_12_12_1", "hall_symbol": "P 2ac 2ab", "cell_Å_and_degrees": [7.854, 8.161, 17.818, 90.0, 90.0, 90.0], "fractional_sites": "Yb 0.3262 0.9270 0.1235; C 0.1669 0.9149 0.2519; C 0.0713 0.8210 0.1999; C 0.3204 0.8291 0.2673; C 0.1654 0.6756 0.1838; C 0.3168 0.6795 0.2267; C 0.2530 0.1470 0.0251; C 0.3543 0.2270 0.0800; C 0.0923 0.1111 0.0586; C 0.2558 0.2404 0.1469; C 0.0929 0.1727 0.1326; C 0.6215 0.7836 0.1270; C 0.5217 0.6930 0.0754; C 0.6572 0.9395 0.0942; C 0.4963 0.7923 0.0104; C 0.5837 0.9424 0.0217; H 0.1284 0.0310 0.2766; H 0.9473 0.8532 0.1770; H 0.4189 0.8678 0.3065; H 0.1272 0.5771 0.1460; H 0.4171 0.5875 0.2259; H 0.2908 0.1190 0.9676; H 0.4847 0.2686 0.0724; H 0.9851 0.0504 0.0317; H 0.2956 0.2986 0.1991; H 0.9889 0.1646 0.1728; H 0.6642 0.7414 0.1818; H 0.4712 0.5700 0.0838; H 0.7302 0.0382 0.1201; H 0.4205 0.7590 0.9613; H 0.5879 0.0457 0.9830"}, "gas": {"Yb(C5H5)3": {"search": "The learned potential OrbMol-v2 relaxed 16 shaken starts, with any groups turned, and no other isomer tried. DFT relaxed the shape that it has in the crystal's start, and the potential's lowest. They ended within 0.3 kJ/mol. One ring was then turned halfway to its next atom and it was relaxed again, which gained under 0.3 kJ/mol, if anything.", "ligand_atoms_at_bonding_distance": "Yb has 15 C", "dipole_D": 0.04, "symmetry_within_0.3_Å": {"symmetry_number": 3}, "lowest_modes_cm-1": "50 50 74 96 138 138 174 212 212 225 225 236", "structure_Å": "Yb 0.000 0.000 0.000; C -0.230 -1.811 -1.865; C -1.432 -1.065 -1.904; C 0.825 -0.966 -2.314; C -1.122 0.242 -2.378; C 0.264 0.285 -2.663; C -1.080 -0.274 2.360; C 0.122 -1.020 2.399; C -1.978 -0.937 1.476; C -0.032 -2.145 1.539; C -1.340 -2.108 1.002; C 1.911 1.712 -0.475; C 0.709 2.458 -0.514; C 2.127 1.300 0.871; C 0.180 2.507 0.807; C 1.077 1.823 1.661; H -0.125 -2.849 -1.558; H -2.422 -1.424 -1.633; H 1.871 -1.252 -2.422; H -1.836 1.048 -2.543; H 0.809 1.143 -3.046; H -1.291 0.638 2.913; H 1.006 -0.788 2.988; H -2.997 -0.626 1.248; H 0.709 -2.925 1.368; H -1.767 -2.831 0.313; H 2.565 1.499 -1.318; H 0.268 2.924 -1.392; H 2.980 0.728 1.234; H -0.727 3.027 1.114; H 0.958 1.688 2.733"}}}, "run_times": ["r²SCAN single point on a molecule, to choose its spin, in VASP (31 atoms): 60 s on 16 vCPUs (AMD EPYC).", "rev-vdW-DF2 relaxation of a crystal and its cell in VASP (124 atoms): 680 s on 16 vCPUs (Intel Xeon).", "rev-vdW-DF2 force constants of a crystal by finite differences in VASP, 7 runs (248 atoms): 2,083 to 2,940 s each on 32 vCPUs (AMD EPYC).", "phonons and free energies from the force constants, in Phonopy (124 atoms): 3 s on 4 vCPUs (AMD EPYC).", "single points on a crystal, up to r²SCAN+rVV10, in VASP (124 atoms): 241 s on 16 vCPUs (Intel Xeon).", "single points on a crystal, up to PBE0, in VASP (124 atoms): 1,290 s on 16 vCPUs (AMD EPYC).", "rev-vdW-DF2 single point on a molecule in its crystal's shape, in VASP (31 atoms): 73 s on 16 vCPUs (Intel Xeon).", "a search of a molecule's shapes, with the learned potential OrbMol-v2 (31 atoms): 102 s on 8 vCPUs (AMD EPYC).", "rev-vdW-DF2 relaxation of a molecule in VASP, 3 runs (31 atoms): 650 to 1,228 s each on 16 vCPUs (AMD EPYC).", "rev-vdW-DF2 force constants of a molecule by finite differences in VASP (31 atoms): 1,776 s on 16 vCPUs (AMD EPYC).", "single points on a molecule, up to r²SCAN+rVV10, in VASP (31 atoms): 240 s on 16 vCPUs (AMD EPYC).", "single points on a molecule, up to PBE0, in VASP (31 atoms): 234 s on 16 vCPUs (Intel Xeon)."]}